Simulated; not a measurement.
{"formula": "CaMgGeO4", "space_group": "Pnma", "property": "large polarons", "method": {"name": "r²SCAN, by Fröhlich's model and Feynman's solution of it, from the band masses, the Born charges and the vibrations at Γ", "program": "dft", "known_error": "In our tests on six simple semiconductors and halides, the electrons' coupling lay within 20% of the value that follows from measurements in five (listed by Devreese, arXiv:cond-mat/0004497) and was half of it in CuCl (whose measured phonon we took from memory), and holes, edges of d or f bands and compounds of Pb, Bi or Po weren't tested."}, "notes": ["Masses are in electron masses, at the polar phonons' energy from each band edge, and α is the Fröhlich coupling. The model leaves out short-range forces, which can trap a carrier whatever its α.", "Here k is in the reciprocal vectors of the cell that is given.", "The remaining notes are on the crystal's structure and ground state.", "The gap in r²SCAN is typically 20 to 30% too narrow, by our tests."], "structure": {"cell": {"a": 11.241, "b": 6.379, "c": 4.993}, "sites": [["Ca", "4c", 0.2255, 0.25, 0.488], ["Mg", "4a", 0, 0, 0], ["Ge", "4c", 0.42, 0.25, 0.9214], ["O", "4c", 0.0577, 0.25, 0.7559], ["O", "4c", 0.4209, 0.25, 0.2693], ["O", "8d", 0.1474, 0.5319, 0.2645]], "relaxed_in": "r²SCAN", "starting_structure": "a calculated one from the Materials Project"}, "values": {"electron_frohlich_coupling": 1.87, "electron_polaron_binding_meV": 137, "electron_polaron_mass_m_e": 0.64, "hole_frohlich_coupling": 6.08, "hole_polaron_binding_meV": null, "hole_polaron_mass_m_e": null, "mean_longitudinal_polar_phonon_meV": 71}, "ground_state": {"method": "r²SCAN", "program": "dft", "energy_above_hull_meV_per_atom": 0, "magnetic_order": "none"}, "notes_on_the_results": {"notes": ["ε∞ is 2.97 and ε₀ is 7.47, and 1/ε∞ − 1/ε₀, as a mean over directions, is 0.202. The longitudinal polar modes that screen most lie between 51 and 101 meV.", "Electrons, at Γ: the conductivity mass is 0.45, and α uses ⟨√m⟩² = 0.44. Summed over the polar modes, α is 1.87, and with a mean phonon of 71 meV the length √(ħ/2mω) is 11.0 Å. The polaron is bound by 137 meV, and its mass is 0.64.", "Holes, at a point near k = (0, 0, 0.13): the conductivity mass is 4.9, and α uses ⟨√m⟩² = 4.7. Summed over the polar modes, α is 6.08, and with a mean phonon of 71 meV the length √(ħ/2mω) is 3.4 Å. The polaron is bound by 488 meV, and its mass is 39. By direction and band, the masses run from about 1.8 to 10 or more, so one mass stands for them only roughly. The polaron's binding and mass count as no value, since so strongly coupled a carrier may well trap itself and hop, which a large polaron's model doesn't describe. At Γ the valence bands are within 0.02 eV of this edge, which a parabola with that conductivity mass wouldn't be, so the holes' values are rough.", "Each band within 0.12 eV of an edge is calculated out to 0.4 Å⁻¹ from it, and interpolated smoothly between the calculated directions. The conductivity mass is from the carriers' mean squared speed in those bands, by Boltzmann's weights. Their kT is set to two fifths of the phonons' energy, so that a parabolic band's current would be carried at that energy.", "For the coupling and the range of masses, a band is taken as a parabola in each direction, which understates α and the polaron's mass where it flattens further out. Where it doesn't reach the phonons' energy, the parabola is fitted where it comes nearest to that, and is rough. In the coupling, a split-off band counts by its Boltzmann factor at 300 K, or is left out if it's over 0.04 eV away and flat in some direction. A polaron's mass is the conductivity mass times the factor that Feynman's whole solution gives for the ellipsoid that best fits its band."]}, "run_times": {"this_property": ["r²SCAN DFPT Γ-point phonons, permittivity and Born charges with their ground state (28 atoms, 24 k-points, further k-points of its own for the field's response): 99 s on 16 vCPUs (AMD EPYC).", "r²SCAN single point with band energies, 2 runs (28 atoms, 24 k-points): 13 s (bands at 56 k-points) and 22 s (bands at 106 k-points) on 16 vCPUs (AMD EPYC).", "r²SCAN single point with band energies (28 atoms, 24 k-points, bands at 1 k-point): 16 s on 4 vCPUs (AMD EPYC).", "Together these used 37 vCPU-minutes."]}}